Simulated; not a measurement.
{"film": "amorphous In–Al oxide (In:Al = 2:1)", "defect": "an oxygen vacancy", "series": "Oxygen vacancies in amorphous In–Al oxide (In:Al = 2:1), from site to site", "method": "Plane-wave PAW DFT in our DFT code, at the one k-point (¼, ¼, ¼) and at the film's own fixed lattice. r²SCAN found the structures, with the middle of a smooth cutoff at 330 eV in the searches and then at 540 eV. HSE06, DD-PBE0 and HISS are single points at those structures, at 510 eV. DD-PBE0 has 1/ε∞ = 0.284 of exact exchange, by the film's calculated ε∞, and HISS is a double range-separated hybrid. An even number of electrons was relaxed without spin, and then tested for a lower magnetic state in r²SCAN, but in the hybrids only at saddles with a narrow gap. \"HSE06, relaxed\" is no single point, but has each structure converged again in HSE06. At each charge DFT relaxed starting structures about the site, and for a full shell that stayed there a learned potential proposed more. The lowest form at the site was taken, which needn't be the lowest in the cell. Where hops were searched, it then settled, step by step, into any lower minimum that it reaches with its electrons kept, either over less than 0.2 eV or, if that minimum is no hop away, by a way no higher than its lowest hop. Values are for the settled form unless they say otherwise. A vacancy lies at that O site of the perfect film which is left over when all O are matched to those by the least movement, so it can move while trapped electrons stay on some of the same metals. An ionised one often settles at another site, and its main level then includes that move. Annealing, which wasn't done, would let an ionised one find lower sites and the glass close up further about it, and so raise its levels. Where no other start held two electrons, some moved metals or an O by 1 to 3 Å to make room for them, and how fast such a form arises is unknown. A formation energy has the Fermi level at the conduction edge, counts O from ½O₂ and H from ½H₂ at rest, and has Kumagai and Oba's correction for a charge's images. A level (q/q′) is the Fermi level at which those charges tie. Levels are counted from the same method's conduction edge in the perfect cell, with its atoms at rest, so a negative one is in the gap and a positive one in the band. That edge is at Γ, from a 2×2×2 mesh. Electrons that spread over more than a quarter of the atoms are the band's, and give no value. Atoms' shares and charges, lengths and harmonic wavenumbers are r²SCAN's. A free energy adds the ideal gas and three modes for each atom that comes or goes, and no other change in the film's vibrations or edges. To see whether the glass itself had relaxed, each full shell's form was undone, with any missing O put back in the best of up to 25 holes. A form one hop away wasn't, and may include such a gain. It's the end of one of the lowest few hops, and others may end lower. A metal counts as bonded to O and to H within 2.65 and 2.45 Å for In and 2.35 and 2.2 Å for Al. A bond to O is broken or made if it passes that by 0.15 Å on both sides. Coordinates are in Å from the O, the vacant site, the H or the middle of two H.", "film's_making": "The film is modelled by 6 cubic and periodic cells of 150 atoms, with no surface and no hydrogen of their own. They're fully oxidised (In at +3, Al at +3), so no cation dopes them, and they have no carriers. A learned potential cooled each from a melt, at 30 K/ps from 1,900 to 700 K, at no pressure. Its cations began mixed at random, and cells so small can't show whether they would separate. r²SCAN relaxed the cells to zero pressure, though a cube keeps a shear stress, mostly of 1 to 2 GPa, and aged them: it put a vacancy (neutral, and +2) or a proton at each O, or a hydride beside each metal atom, relaxed, undid that and relaxed again, and kept forms that were over 0.04 eV lower with no O–O or metal–metal bond. A wider search can still find lower ones. A sputtered or ALD film isn't made so, and its structure may differ.", "known_errors": "A random sample of defects was repeated, across some tens of amorphous oxides of In or Sn with various other cations. At the same structures, 34 r²SCAN levels differed in VASP by 0.03 eV, and 70 formation energies by 0.05 (root mean squares; 2 and 4% of the gap). From each method's conduction edge, 136 levels lay on average 0.53 eV higher in r²SCAN than in the RPA with G₀W₀'s edge, and 0.38 higher in HSE06 (20 and 14% of G₀W₀'s gap). DD-PBE0's and HISS's differed from the RPA's by 2 and 4% of it (root mean squares), though their gaps are 19 and 23% wider. None of those was a one-electron level, or that of a hydroxyl's own search. The following tests are of the same methods in amorphous In–Ga–Zn oxides, and not in this film. At 34 sites r²SCAN's search was repeated with twice the effort and another seed. Of their 60 forms, 49 kept their energy within 0.05 eV. Seven came out lower, by up to 0.4 eV (about 30% of r²SCAN's gap), and four higher, by up to 0.75. Forms in five compositions were relaxed again in cells eight times as large, in r²SCAN at the lower cutoff and with no new search. Some bare vacancies then gave their electrons to the band, and fell by 0.4 to 1.5 eV (30% of r²SCAN's gap or more), so the small cell can hold forms that a film wouldn't. They were all three neutral ones whose filled level lay within 0.3 eV of the conduction edge, three of 13 from there to 0.7, and seven of nine at +1 within 0.6, but none of 13 deeper forms. With electrons kept at the defect, 39 levels moved by 0.05 eV (root mean square; 4% of that gap), and 81 formation energies by 0.06, but 20 others, in which more than five atoms move over 0.5 Å, by 0.18 (15%). Where the ionised vacancy barely stays at its site, how far it settles depends on the search. ", "lab_check": "Nothing that this method gives for defects in this film has been checked against measurements. Against six measured amorphous oxides with Sn or Mg, HSE06's gaps were on average 31% too narrow, and HISS's and DD-PBE0's 12 and 15% off (root mean squares). What follows is of the same method in oxides of In, Ga and Zn alone. We found no measured thermodynamic level or formation energy of this defect in an amorphous film, so those and their trends with composition are unchecked. In crystalline ZnO, each method makes the vacancy deep, with no stable +1 charge, as is observed. Its filled level's depth there was 32% (1.0 eV) less than its absorption peak's energy in HSE06, which misses our bar of 0.8 eV, and 9 to 11% less in DD-PBE0 and HISS. With no bar set, 53 neutral vacancies' filled levels in amorphous InGaZnO₄ were compared with the mean optical depths of states in two sorts of transistor, which were put down to vacancies only by comparison with DFT. On average HSE06's were 17 and 31% too shallow, DD-PBE0's 36 and 13% too deep, and HISS's within 15%. HSE06's gap of amorphous InGaZnO₄ is 21% under measured ones, and DD-PBE0's and HISS's are 8 to 9% over.", "cell": {"atoms": "In40 Al20 O90", "side_Å": 12.38, "film's_density_g/cm³": 5.73}, "site": "cell 2, site 137 (In3Al), an O that was chosen at random, apart from its cell's others", "that_O_in_the_perfect_film": {"its_metals_(and_how_many_O_each_has)": "Al at 1.81 Å (5 O), In at 2.13 Å (5 O), In at 2.14 Å (6 O), In at 2.50 Å (5 O)", "Bader_charge_e": -1.41, "electron's_potential_energy_over_the_mean_at_O_eV": 0.09, "atoms_within_3.5_Å_xyz": "O 0.00 0.00 0.00; Al -0.79 1.27 1.02; In -0.87 -1.73 0.90; In 2.05 -0.22 -0.59; In -0.94 1.27 -1.93; O -0.45 2.52 -0.32; O -1.11 -0.10 2.34; O 1.31 -2.21 -0.86; O -1.01 -0.61 -2.60; O -2.57 1.19 0.70; O 1.18 1.52 -2.20; O 1.79 -0.10 2.43; O 0.30 2.14 2.23; O 2.87 1.60 0.19; O -1.75 -2.99 -0.48"}, "cell's_gap_eV": {"r²SCAN": 1.63, "HSE06": 2.62, "DD-PBE0": 3.65, "HISS": 3.57, "HSE06, relaxed": 2.62}, "calculated_static_permittivity_in_the_correction": 13.7, "charges": [{"charge": "+2", "starting_structures": "27, of which 3 went to another place or bonding", "has_settled_at_another_O_site": {"its_metals_(and_how_many_O_each_has)": "Al at 1.86 Å (5 O), In at 2.10 Å (5 O), In at 2.14 Å (5 O), In at 2.30 Å (6 O)", "Bader_charge_e": -1.4, "electron's_potential_energy_over_the_mean_at_O_eV": 0.09}, "from_the_chosen_site_Å": 2.58, "film's_change": {"furthest_move": "O by 1.51 Å", "move_over_0.5_Å": "5 O", "bonds_broken": "3 In–O", "bonds_made": "8 In–O and 1 Al–O"}, "atoms_within_3.5_Å_xyz": "O 0.83 -1.23 0.02; Al -0.36 -0.86 1.29; O -0.93 1.02 1.19; In -0.68 -1.19 -1.59; O -1.87 -1.16 0.23; In 2.25 0.53 -0.67; In -0.85 2.23 -0.73; O 0.79 -0.31 2.63; O -1.22 0.68 -2.41; O 1.33 -0.43 -2.42; O 1.11 2.04 -1.59; O 2.00 1.67 1.11; In 0.50 1.79 2.61; In -3.07 0.42 1.01; O -0.63 -2.45 2.26", "formation_energy_eV": {"r²SCAN": 2.64, "HSE06": 2.91, "DD-PBE0": 3.88, "HISS": 4.16, "HSE06, relaxed": 2.96}, "of_which_the_images'_correction_in_r²SCAN_eV": 0.39, "a_lower_form_one_hop_away": {"hop": "the vacancy moves", "barrier_in_r²SCAN_eV": 0.46, "formation_energy_eV": {"r²SCAN": 2.25, "HSE06": 2.3, "DD-PBE0": 3.2, "HISS": 3.29, "HSE06, relaxed": 2.35}}, "formation_energy_at_the_chosen_site,_before_it_settles_eV": {"r²SCAN": 3.38, "HSE06": 3.36, "DD-PBE0": 4.25, "HISS": 4.27, "HSE06, relaxed": 3.4}, "to_add_for_a_free_energy_eV": {"for its O, against 0.2 bar of O₂": {"100 °C": -0.4}}}, {"charge": "+1", "starting_structures": "1, of which 1 gave electrons to the conduction band", "no_form": "r²SCAN found none here, and the hybrids weren't tried."}, {"charge": "0", "starting_structures": "53, of which 47 gave electrons to the conduction band and 6 went to another place or bonding", "no_form": "r²SCAN found none here, and the hybrids weren't tried."}], "level_(+2/0)_from_the_conduction_edge_eV": "None was found: in r²SCAN no starting structure held further electrons at the defect while that stayed at its site, so there it's a shallow donor.", "note_on_the_runs": "A run of rough relaxations has up to four, with the time of all and the steps of the longest.", "run_times": ["rough r²SCAN relaxations of a search, in our DFT code, 39 runs (149 to 150 atoms): 47 to 825 s each on 4 vCPUs (AMD EPYC, AMD EPYC 9755, Intel Xeon).", "relaxations with a learned potential, and not DFT (149 atoms): 6 s on one shared H100.", "r²SCAN relaxation and single point, in our DFT code, 4 runs (149 to 150 atoms): 172 to 279 s each on 8 vCPUs (AMD EPYC 9755, Intel Xeon).", "single points in HSE06, DD-PBE0, HISS, with the search for lower states, in our DFT code, 3 runs (149 to 150 atoms): 33 to 61 s each on one H100.", "HSE06 relaxation and single point, in our DFT code, 3 runs (149 to 150 atoms): 21 to 28 s each on one H100.", "the molecule O₂ in each method, in our DFT code (2 atoms): 44 s on one H200.", "r²SCAN force constants by finite differences, in our DFT code (150 atoms): 233 s on 8 vCPUs (AMD EPYC 9755).", "single points in r²SCAN, HSE06, DD-PBE0, HISS, with the search for lower states, in our DFT code (150 atoms): 88 s on one H100.", "single points in HSE06, with the search for lower states, in our DFT code (150 atoms): 33 s on one H100."]}